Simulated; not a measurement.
{"formula": "FeIr5", "space_group": "P2/m", "property": "electric field gradients and quadrupole couplings", "method": {"name": "r²SCAN", "program": "dft", "known_error": "These runs use the DFT code's usual PAW data, as the ground state did."}, "notes": ["The gradients are for atoms at rest. Vzz is the tensor's principal value of largest size. A coupling is the size of eQVzz/h, for the isotope's tabulated quadrupole moment Q (Stone, IAEA, INDC(NDS)-0833, 2021). A site's number counts its element's sites in the structure's order.", "Spin–orbit coupling is left out, which can move the gradients at and beside Ir. In our tests it moved some heavy elements' by next to nothing, and Bi's in Bi₂Se₃ by over half.", "The gradients are those of the magnetic state, whose order, uneven filling of the orbitals or slight distortion can give a site a gradient or an asymmetry that the structure's symmetry forbids. Where it makes a site's atoms differ, the largest is given. An NQR line leaves out the hyperfine field of that order, which would split it.", "The remaining notes are on the crystal's structure and ground state.", "r²SCAN puts the magnetic metals Cr, Fe and Co too low in energy beside many of their compounds, so one that has been made can seem unstable, most of all where that element is among its competing phases.", "r²SCAN can give a metal moments that are too large, or that the real one lacks, and can choose the wrong order."], "caution": "Some of these results are doubtful; see the notes after them.", "values": {"sites": {"Fe": {"Vzz_1e21_V_per_m2": -1.96, "asymmetry": 0.23}, "Ir1": {"Vzz_1e21_V_per_m2": 4.99, "asymmetry": 0.07, "Vzz_axis": "at 40° to its shortest bond (to Ir)", "isotope": "191Ir", "quadrupole_coupling_size_MHz": 98.4, "highest_NQR_line_MHz": 49.3}, "Ir2": {"Vzz_1e21_V_per_m2": -3.51, "asymmetry": 0.38, "Vzz_axis": "at 62° to its shortest bond (to Ir)", "isotope": "191Ir", "quadrupole_coupling_size_MHz": 69.3, "highest_NQR_line_MHz": 35.5}, "Ir3": {"Vzz_1e21_V_per_m2": 2.21, "asymmetry": 0.27, "Vzz_axis": "at 58° to its shortest bond (to Fe)", "isotope": "191Ir", "quadrupole_coupling_size_MHz": 43.6, "highest_NQR_line_MHz": 22.1}}}, "structure": {"cell": {"a": 4.665, "b": 2.71, "c": 6.617, "beta": 90.54}, "sites": [["Fe", "1a", 0, 0, 0], ["Ir", "1e", 0.5, 0.5, 0], ["Ir", "2m", 0.3353, 0, 0.6701], ["Ir", "2n", 0.1638, 0.5, 0.3287]], "relaxed_in": "r²SCAN", "starting_structure": "a calculated one from the Alexandria database"}, "ground_state": {"method": "r²SCAN", "program": "dft", "energy_above_hull_meV_per_atom": 17, "magnetic_order": "antiferromagnetic"}, "notes_on_the_results": {"notes": ["At Ir3, a coarser mesh of k-points changes the gradient by 9%.", "By Löwdin's projections in the DFT code, Ir1's d orbitals hold 7.93 electrons, and dxy + dx²−y² − (dxz + dyz)/2 − dz² is +0.04, with z along the axis of Vzz; Ir2's d orbitals hold 7.88 electrons, and dxy + dx²−y² − (dxz + dyz)/2 − dz² is 0.00, with z along the axis of Vzz; Ir3's d orbitals hold 7.93 electrons, and dxy + dx²−y² − (dxz + dyz)/2 − dz² is +0.04, with z along the axis of Vzz. These counts move charge from anions to cations, so they compare only between sites with like neighbours, and to about 0.03 electron. A positive imbalance makes Vzz more positive, but uneven p orbitals, which aren't counted, often outweigh it.", "The gradient at Ir1, Ir2 and Ir3 is less sure than the known error says.", "At Fe, a coarser mesh of k-points may change the gradient by up to a quarter, or by 0.04 × 10²¹ V/m² where it is small."]}, "run_times": {"this_property": ["r²SCAN single point with electric field gradients (12 atoms, 1,120 k-points, spin-polarised): 53 s on 16 vCPUs (AMD EPYC).", "r²SCAN single point with electric field gradients on a coarser k-mesh as a check (12 atoms, 520 k-points, spin-polarised): 29 s on 16 vCPUs (Intel Xeon).", "r²SCAN single point (12 atoms, 520 k-points, spin-polarised): 40 s on 16 vCPUs (AMD EPYC).", "Together these used 33 vCPU-minutes."]}}